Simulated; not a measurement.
{"formula": "PbO", "space_group": "Pbcm", "property": "band gap under pressure", "method": {"name": "r²SCAN+rVV10, from cells of slightly less and more volume with the shape and atoms relaxed, at 0 K", "program": "dft", "known_error": "In our tests of r²SCAN on nine mostly stiff crystals without moments, the gap's dE/d ln V was on average 1.0 eV from the measured one and its dE/dP 7 meV per GPa, though a soft crystal's error per GPa can be many times that."}, "notes": ["Its molecules, chains or layers are only weakly bound to one another, so the modulus, and any slope per GPa, is rough.", "The slopes leave out spin–orbit coupling, which can change them.", "The remaining notes are on the crystal's structure and ground state.", "The gap in r²SCAN+rVV10 is typically 20 to 30% too narrow, by our tests.", "With spin–orbit coupling a gap in r²SCAN+rVV10 is usually too narrow, so it needn't be nearer the real one than the gap without."], "structure": {"cell": {"a": 5.93, "b": 5.508, "c": 4.706}, "sites": [["Pb", "4d", 0.2298, 0.0109, 0.25], ["O", "4d", 0.133, 0.407, 0.25]], "relaxed_in": "r²SCAN+rVV10", "starting_structure": "a measured one from the Crystallography Open Database"}, "values": {"gap_slope_with_pressure_meV_per_GPa": -51.8, "gap_slope_with_log_volume_eV": 1.3, "least_direct_gap_slope_with_log_volume_eV": 2.67, "hydrostatic_bulk_modulus_GPa": 25.0}, "measured": ["Measured: bulk modulus 23 GPa (massicot (β-PbO), 298 K, isothermal).", "Measured: bulk modulus 22.7 GPa (massicot, single crystal, isothermal, single-crystal XRD compression)."], "ground_state": {"method": "r²SCAN+rVV10", "program": "dft", "energy_above_hull_meV_per_atom": 0, "band_gap_eV": 2.43, "band_gap_with_spin_orbit_eV": 2.31, "magnetic_order": "none"}, "notes_on_the_results": {"notes": ["With 2% less and more volume (steps of 0.02 in ln V), and the shape and atoms relaxed, the pressure changes by +0.54 and −0.46 GPa, which is a bulk modulus of 25.0 GPa. Each 1% of volume changes a by 0.58%, b by 0.38% and c by 0.04%.", "The r²SCAN+rVV10 gap changes by −29 meV when squeezed and by +23 meV when stretched, so dE/d ln V is 1.30 eV and dE/dP is −51.8 meV per GPa.", "The least direct gap changes by −54 meV when squeezed and by +53 meV when stretched, so its dE/d ln V is 2.67 eV and its dE/dP is −107.0 meV per GPa."]}, "run_times": {"this_property": ["r²SCAN+rVV10 relaxation in a fixed cell, 6 runs (8 atoms, 240 k-points): from 5 s (1 step) to 17 s (5 steps) on 16 vCPUs (AMD EPYC), summing to 60 s.", "r²SCAN+rVV10 single point with band energies, 3 runs (8 atoms, 72 k-points, bands at 60 k-points): 11 to 12 s each on 4 vCPUs (Intel Xeon), summing to 34 s.", "Together these used 18 vCPU-minutes."]}}